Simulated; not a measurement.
{"formula": "Y6CoCu5", "space_group": "Immm", "property": "electric field gradients and quadrupole couplings", "method": {"name": "r²SCAN", "program": "dft", "known_error": "In our tests on 74 crystals, none a known magnet or with a U, 83 quadrupole couplings lay typically 10% from the measured ones, but small ones can be far off, and in four salts with nearly degenerate d orbitals Fe's Mössbauer splittings were mostly 1.6 to 3 times too large."}, "notes": ["The gradients are for atoms at rest. Vzz is the tensor's principal value of largest size. A coupling is the size of eQVzz/h, for the isotope's tabulated quadrupole moment Q (Stone, IAEA, INDC(NDS)-0833, 2021). A site's number counts its element's sites in the structure's order.", "The gradients are those of the magnetic state, whose order, uneven filling of the orbitals or slight distortion can give a site a gradient or an asymmetry that the structure's symmetry forbids. Where it makes a site's atoms differ, the largest is given. An NQR line leaves out the hyperfine field of that order, which would split it.", "The remaining notes are on the crystal's structure and ground state.", "r²SCAN puts the magnetic metals Cr, Fe and Co too low in energy beside many of their compounds, so one that has been made can seem unstable, most of all where that element is among its competing phases.", "r²SCAN can give a metal moments that are too large, or that the real one lacks, and can choose the wrong order."], "caution": "Some of these results are doubtful; see the notes after them.", "values": {"sites": {"Y1": {"Vzz_1e21_V_per_m2": -0.93, "asymmetry": 0.35}, "Y2": {"Vzz_1e21_V_per_m2": -0.83, "asymmetry": 0.56}, "Co": {"Vzz_1e21_V_per_m2": 1.15, "asymmetry": 0.24, "isotope": "59Co", "quadrupole_coupling_size_MHz": 11.6, "highest_NQR_line_MHz": 2.48}, "Cu1": {"Vzz_1e21_V_per_m2": -0.88, "asymmetry": 0.14, "Vzz_axis": "along b", "isotope": "63Cu", "quadrupole_coupling_size_MHz": 4.69, "highest_NQR_line_MHz": 2.35}, "Cu2": {"Vzz_1e21_V_per_m2": 0.83, "asymmetry": 0.16, "Vzz_axis": "along b", "isotope": "63Cu", "quadrupole_coupling_size_MHz": 4.42, "highest_NQR_line_MHz": 2.22}, "Cu3": {"Vzz_1e21_V_per_m2": 0.15, "asymmetry": 0.1, "Vzz_axis": "along c", "isotope": "63Cu", "quadrupole_coupling_size_MHz": 0.786, "highest_NQR_line_MHz": 0.394}}}, "structure": {"cell": {"a": 4.897, "b": 6.887, "c": 14.674}, "sites": [["Y", "4g", 0, 0.2465, 0], ["Y", "8l", 0, 0.2521, 0.3344], ["Co", "2b", 0, 0.5, 0.5], ["Cu", "2c", 0.5, 0.5, 0], ["Cu", "4i", 0, 0, 0.1639], ["Cu", "4j", 0.5, 0, 0.3342]], "relaxed_in": "r²SCAN", "starting_structure": "a calculated one from the Alexandria database"}, "ground_state": {"method": "r²SCAN", "program": "dft", "energy_above_hull_meV_per_atom": 29, "magnetic_order": "antiferromagnetic"}, "notes_on_the_results": {"notes": ["At Cu3, a coarser mesh of k-points changes the gradient by 21%.", "By Löwdin's projections, Cu1's d orbitals hold 9.70 electrons, and dxy + dx²−y² − (dxz + dyz)/2 − dz² is +0.01, with z along the axis of Vzz; Cu2's d orbitals hold 9.70 electrons, and dxy + dx²−y² − (dxz + dyz)/2 − dz² is 0.00, with z along the axis of Vzz; Cu3's d orbitals hold 9.70 electrons, and dxy + dx²−y² − (dxz + dyz)/2 − dz² is 0.00, with z along the axis of Vzz. These counts move charge from anions to cations, so they compare only between sites with like neighbours, and to about 0.03 electron. A positive imbalance makes Vzz more positive, but uneven p orbitals, which aren't counted, often outweigh it.", "At Y1, Y2 and Co, a coarser mesh of k-points may change the gradient by up to a quarter, or by 0.04 × 10²¹ V/m² where it is small."]}, "run_times": {"this_property": ["r²SCAN single point with electric field gradients, 2 runs (24 atoms, spin-polarised): 90 s (180 k-points) and 2.4 min (378 k-points) on 16 vCPUs (AMD EPYC).", "r²SCAN single point (24 atoms, 216 k-points, spin-polarised): 2.0 min on 16 vCPUs (AMD EPYC).", "Together these used 95 vCPU-minutes."]}}